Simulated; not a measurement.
{"formula": "Ti6PtAu", "space_group": "Pm-3", "property": "magnetic moments under pressure", "method": {"name": "r²SCAN, from cells of slightly less and more volume with the shape and atoms relaxed, at 0 K", "program": "dft", "known_error": "In our tests of r²SCAN on three strongly magnetic metals, the net moment's fall with pressure was within 12% of the measured one in two of them, but three times too small in YFe₂, and in 29 crystals whose d ln m/d ln V was 1 or more, another meta-GGA found no magnetic order in half, and typically differed by a factor of two in the rest."}, "notes": ["The values leave out spin–orbit coupling."], "caution": "The crystal's structure or ground state is in some doubt; see the notes after the results.", "structure": {"cell": {"a": 5.059}, "sites": [["Ti", "6f", 0.2442, 0, 0.5], ["Pt", "1a", 0, 0, 0], ["Au", "1b", 0.5, 0.5, 0.5]], "relaxed_in": "r²SCAN", "starting_structure": "a calculated one from the Materials Project"}, "values": {"log_moment_slope_with_log_volume": 3.76, "hydrostatic_bulk_modulus_GPa": 153}, "ground_state": {"method": "r²SCAN", "program": "dft", "energy_above_hull_meV_per_atom": 2, "magnetic_order": "antiferromagnetic"}, "notes_on_the_results": {"notes": ["With 2% less and more volume (steps of 0.02 in ln V), and the shape and atoms relaxed, in the same magnetic order, the pressure changes by +3.20 and −2.93 GPa, which is a bulk modulus of 153 GPa.", "The integral of the spin density's size, which is 0.28 μB per atom, changes by −7.64% when squeezed and by +7.40% when stretched, so d ln m/d ln V is 3.76.", "The remaining notes are on the crystal's structure and ground state.", "DFT often gives a metal weak moments that the real one lacks, so this one's may not be real."]}, "run_times": {"this_property": ["r²SCAN relaxation in a fixed cell, 5 runs (16 atoms, 7×7×7 k-mesh, spin-polarised): from 35 s to 2.2 min (both of those: 3 steps) on 16 vCPUs, summing to 6.1 min."]}}